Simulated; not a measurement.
{"formula": "Li2GaAlTe4", "space_group": "I-4", "property": "refractive index and optical absorption", "method": {"name": "r²SCAN+rVV10 by independent particles, moved to HSE06's gap, without excitons, local fields, phonons or spin–orbit coupling", "program": "dft", "known_error": "In our tests on 54 crystals with direct gaps over 1.2 eV, it missed the refractive index measured below the gap by 3% on average, while Abbe numbers were about a quarter too high, and absorption near the edge was often only half the measured."}, "notes": ["If p, d or f levels of Te form a band edge, spin–orbit coupling mixes them, which can shrink the spread between polarisations.", "The onsets share the error of HSE06's gap. In our tests on 150 semiconductors to which it gave 1 to 4 eV, HSE06 missed the measured gap by 0.3 eV on average, and was up to about 1 eV too narrow in ionic ones.", "The remaining notes are on the crystal's structure and ground state.", "The gap in r²SCAN+rVV10 is typically 20 to 30% too narrow, by our tests.", "With spin–orbit coupling a gap in r²SCAN+rVV10 is usually too narrow, so it needn't be nearer the real one than the gap without."], "caution": "Some of these results are doubtful; see the notes after them.", "values": {"refractive_index_at_long_wavelengths": 2.5, "electronic_permittivity": 6.26, "refractive_index_at_589_nm": 2.72, "refractive_index_at_589_nm_by_polarisation": {"across c": 2.71, "along c": 2.75}, "birefringence_at_long_wavelengths": 0.019, "birefringence_at_589_nm": 0.046, "abbe_number": null, "onset_of_direct_absorption_at_1_per_μm_eV": 2.99, "onset_above_band_gap_eV": 0.5, "onset_of_direct_absorption_at_10_per_μm_eV": 3.11, "direct_absorption_at_589_nm_per_μm": 0, "efficiency_of_an_ideal_solar_cell_0.5_μm_thick_by_direct_absorption_percent": 3.9}, "structure": {"cell": {"a": 6.35, "c": 11.738}, "sites": [["Li", "2a", 0, 0, 0], ["Li", "2c", 0, 0.5, 0.25], ["Ga", "2b", 0, 0, 0.5], ["Al", "2d", 0, 0.5, 0.75], ["Te", "8g", 0.2337, 0.2495, 0.6256]], "relaxed_in": "r²SCAN+rVV10", "starting_structure": "a calculated one from the Open Quantum Materials Database"}, "ground_state": {"method": "r²SCAN+rVV10", "program": "dft", "energy_above_hull_meV_per_atom": 1, "magnetic_order": "none"}, "notes_on_the_results": {"notes": ["Every transition is moved up by 0.41 eV, which makes the least direct gap 2.95 eV, as in HSE06. The band gap in HSE06 is 2.49 eV, and without phonons nothing is absorbed between the two.", "The transition across r²SCAN+rVV10's least direct gap, at Γ, is allowed: its Kane energy 2|p|²/m is 2.72 eV, as a mean over polarisations (0.00 across c and 8.2 along c).", "Some polarisation reaches 1 per μm at 2.96 eV, and at 3.05 eV all of them do, a spread of 0.09 eV. By axis, it is first reached at 3.05 eV across c and 2.96 eV along c.", "Up to 10 eV, the mean ε₂, smoothed by 0.1 eV, has peaks of 5.1 at 3.4 eV and 12 at 5.5 eV.", "The mean index rises by 0.2171 from 656 to 486 nm, for an Abbe number of 7.9, which doesn't count, since with phonons the crystal would absorb some of that light across its indirect gap.", "Sunlight (AM1.5G) offers 6.4 mA/cm² above the band gap of 2.49 eV, of which a film 500 nm thick on a mirror, with no reflection at its front, absorbs 1.9 by direct transitions. With only the radiative loss of a perfect absorber with that gap, a film's efficiency would be 3.9%. With so indirect a gap a real film also absorbs with a phonon's help, as silicon does, and could be far more efficient.", "Spin–orbit coupling, which is left out, narrows the least direct gap by 0.26 eV, and may move the onsets by as much."]}, "run_times": {"this_property": ["HSE06 single point with band energies (8 atoms, 4×4×4 k-mesh, bands at 2 k-points): 23 s on 16 vCPUs (AMD EPYC).", "r²SCAN+rVV10 single point with independent-particle optics (8 atoms, 75 k-points, 86 bands, k·p interpolation between the k-points): 33 s on 4 vCPUs (AMD EPYC).", "r²SCAN+rVV10 single point with independent-particle optics (8 atoms, 75 k-points, 1 k-point for the optics, 19 empty bands): 31 s on 4 vCPUs (AMD EPYC).", "Together these used 10 vCPU-minutes."]}}